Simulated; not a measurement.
{"formula": "C7H13BF3N", "space_group": "P2_1/m", "property": "spin–orbit splittings at the band edges", "method": {"name": "r²SCAN with spin–orbit coupling", "program": "dft", "known_error": "In our tests on 11 semiconductors with no atom heavier than tellurium, r²SCAN's split-off energies were typically 5% under the measured ones (in Carrier and Wei, arXiv:cond-mat/0403409), while its gaps are usually too narrow, and its spin splittings have had only one test against measurement (Sakano et al., arXiv:1205.3005)."}, "notes": ["The bands, and so the gap, were made self-consistent with spin–orbit coupling, with no atom moved.", "The crystal has an inversion, which with time reversal keeps every level twofold, so no band's spins are split.", "Coordinates of k are in the reciprocal axes of the conventional cell.", "The remaining notes are on the crystal's structure and ground state.", "In a crystal of molecules, the gap in r²SCAN+rVV10 was typically 35 to 45% narrower than by G₀W₀ in our tests."], "structure": {"cell": {"a": 5.832, "b": 8.552, "c": 7.698, "beta": 95.59}, "sites": [["C", "2e", 0.0274, 0.25, 0.1166], ["C", "2e", 0.1075, 0.25, 0.3128], ["C", "2e", 0.8969, 0.25, 0.4162], ["C", "4f", 0.2482, 0.6051, 0.6334], ["C", "4f", 0.322, 0.6074, 0.8306], ["H", "2e", 0.9497, 0.25, 0.5561], ["H", "4f", 0.0856, 0.1468, 0.051], ["H", "4f", 0.1495, 0.4989, 0.6006], ["H", "4f", 0.2124, 0.1465, 0.3458], ["H", "4f", 0.2559, 0.5066, 0.8957], ["H", "4f", 0.3989, 0.6033, 0.5596], ["H", "4f", 0.5084, 0.6093, 0.8596], ["B", "2e", 0.6927, 0.25, 0.8779], ["N", "2e", 0.7693, 0.25, 0.0859], ["F", "2e", 0.4542, 0.25, 0.8539], ["F", "4f", 0.2166, 0.6159, 0.1909]], "relaxed_in": "r²SCAN+rVV10", "starting_structure": "a measured one from the Crystallography Open Database"}, "values": {"r²SCAN_gap_without_the_coupling_eV": 7.17, "r²SCAN_gap_with_the_coupling_eV": 7.17, "valence_top_at": "near k = (0.25, 0, 0.46)", "conduction_bottom_at": "Γ", "valence_spin_splitting_meV": 0, "valence_spin_splitting_coefficient_α_eV_Å": 0, "conduction_spin_splitting_meV": 0, "conduction_spin_splitting_coefficient_α_eV_Å": 0}, "ground_state": {"method": "r²SCAN+rVV10", "program": "dft", "energy_above_hull_meV_per_atom": 90, "magnetic_order": "none"}, "notes_on_the_results": {"notes": ["Without the coupling, neither edge is a threefold level that lies clear of the other bands, so no split-off energy is given.", "The remaining notes are on the crystal's structure and ground state.", "Its volume ends 11% smaller than in the measured structure from which it began. The calculation leaves out thermal and zero-point expansion."]}, "run_times": {"this_property": ["r²SCAN single point (50 atoms, 24 k-points): 10 s on 4 vCPUs (AMD EPYC).", "r²SCAN single point (50 atoms, 112 k-points): 9 s on 16 vCPUs (AMD EPYC).", "r²SCAN single point with band energies, 2 runs (50 atoms, 24 k-points): 7 s (bands at 22 k-points) and 10 s (bands at 69 k-points) on 16 vCPUs (AMD EPYC).", "r²SCAN+SOC single point with band energies (50 atoms, 24 k-points, with a search for the band edges over many further k-points): 15 s on 16 vCPUs (AMD EPYC).", "Together these used 12 vCPU-minutes."]}}